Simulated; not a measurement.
{"formula": "SrAgAsO4", "space_group": "Cmcm", "property": "point defect", "of": {"defect": "F on O's site", "site": ["O", "8f", 0, 0.2521, 0.5593]}, "method": {"name": "r²SCAN supercell at one k-point, searched from several starting structures in PBEsol, corrected for its size, and set against HSE06's band edges", "program": "VASP 6.6.1, with our DFT code for the band edges and the permittivity, and pydefect 0.10.1 for the correction"}, "notes": ["Charges from +1 to −1 were calculated, in a supercell of 84 atoms whose images lie 9.7 Å apart. There, at one mean-value k-point, away from Γ, VASP relaxed twelve defect structures with PBEsol, and then, with r²SCAN, the best at each charge that the defect held. A relaxation stops, often at its first step in the second functional, once it is predicted to gain under 4 meV more in the first or 8 meV in the second, and that gain is counted. One that runs out of steps may have up to 50 meV left. The size correction (after Kumagai and Oba) uses a static permittivity of 7.4 to 13.7 by axis. Of two sites it is on the one that is lowest at a charge of +1, by 0.16 eV in PBEsol. Its other charges were started only there, and on another site its levels may differ.", "The remaining notes are on the crystal's structure and ground state.", "r²SCAN puts Cu's and Ag's filled d levels too high, so such a compound's gap is typically 0.8 to 1.5 eV too narrow, and can close."], "caution": "Some of these results are doubtful; see the notes after them.", "values": {"host_band_gap_eV": 3.12, "stable_charges": [1, -1], "transition_levels": [{"charges": "+1/-1", "above_valence_band_eV": 1.76, "below_conduction_band_eV": 1.36}], "formation_energy_with_fermi_level_at_valence_band_top_eV": {"+1": 0.22, "-1": 3.75}, "formation_energy_with_fermi_level_in_mid_gap_eV": 1.79, "growth_for_these_energies": {"chemical_potentials_from_elements_at_0_K_eV": {"F": -3.37, "O": -0.79}, "in_equilibrium_with": ["the phases into which the crystal would decompose, in its place", "elemental Ag", "solid Sr₃(AsO₄)₂ from the Materials Project", "solid Ag₃AsO₄ (structure by analogy)", "solid SrAs₂O₆ from the Materials Project", "solid Sr₅(AsO₄)₃F from the Materials Project"]}}, "structure": {"cell": {"a": 6.1, "b": 9.677, "c": 7.206}, "sites": [["Ag", "4c", 0, 0.3146, 0.25], ["Sr", "4a", 0, 0, 0], ["As", "4c", 0, 0.647, 0.25], ["O", "8f", 0, 0.2521, 0.5593], ["O", "8g", 0.2231, 0.541, 0.25]], "relaxed_in": "r²SCAN", "starting_structure": "a calculated one, made by putting other elements into a structure from the Materials Project or the Crystallography Open Database and relaxing it with the learned potential PET-OMat"}, "ground_state": {"method": "r²SCAN", "program": "our DFT code", "energy_above_hull_meV_per_atom": 37, "magnetic_order": "none"}, "notes_on_the_results": {"notes": ["Aligned by the mean electrostatic potential, HSE06's valence-band top lies 0.83 eV below r²SCAN's, and its conduction-band bottom 0.41 eV above r²SCAN's, whose gap is 1.88 eV with the supercell's settings. Unless it is said below, a deep level stays put while those edges move, so its depth changes by that edge's shift.", "The level (+1/−1) takes more than one electron at once (negative U), and there the charge 0 lies 0.39 eV higher with its electron self-trapped (and its self-interaction taken out).", "At a charge of +1, it has 1 As at 1.77 Å and 1 Sr at 2.59 Å, where O had 1 As at 1.69 Å, 1 Ag at 2.31 Å and 1 Sr at 2.48 Å (of which 1 Ag is now 2.74 Å away). At a charge of −1, it has 1 Ag at 2.10 Å and 1 Sr at 2.41 Å, where O had 1 As at 1.69 Å, 1 Ag at 2.31 Å and 1 Sr at 2.48 Å (of which 1 As is now 3.26 Å away), and lies 1.0 Å off the site, and one O atom has moved 1.2 Å towards the defect's site.", "By these energies the crystal can't form from O₂ at 1000 K and 1 bar (−1.10 eV for O), so, of the growths that its competing phases allow, the one that needs the least of that gas is taken, whether or not it is the best. These energies put the crystal 37 meV per atom above its competing phases of other formulas, so it is taken as level with them, which narrows the chemical potentials' range or fixes them.", "The following capture's numbers are only for information, and aren't settled, since one of its two states is never stable. At a charge of 0 the defect can capture a hole from the valence-band top, which frees 2.15 eV. The atoms then move, by 9.8 amu^½ Å in mass-weighted distance, and give 1.51 eV to phonons, so the emission peaks at 0.63 eV. Of that relaxation, 0.30 eV is the correction for the cell's size, mostly for the ions' polarisation beyond it. The motion and its forces are only those within the cell. By the forces that set off that motion, the phonons' mean energy is 45 meV, and so the Huang–Rhys factor is 34. That makes the band 0.61 eV wide at half its height in the cold, and 0.73 eV at 300 K. The two states' parabolas cross 0.07 eV up, which is the classical barrier to capture without light. Any error in HSE06's gap passes into these energies. This capture is at the level (+1/0), 2.15 eV above the valence-band top and 0.98 eV below the conduction-band bottom. That isn't among the levels above, since the state at a charge of 0 misses being stable by 0.39 eV where it comes nearest. In that state the electron traps itself. 29% of its orbital is on one As, with 16% on one F and 38% in all on three O nearby. The As's 3 bonds to O, of 1.67 Å, lengthen by 0.06 Å, and its bond to F, of 1.77 Å, lengthens by 0.39 Å. At one F, the angle between its two bonds closes from 131° to 107°.", "With the Fermi level at the valence-band top, the formation energy is 2.37 eV at a charge of 0. By these runs that charge is never stable.", "Only the nearest neighbours are listed, so longer bonds may be left out. HSE06 often makes so wide a gap too narrow, by a few tenths of an eV or, in the widest, by over 2 eV, so levels may lie further from one edge or both than is given, and one just inside the true gap may be missed. The edges' error also passes into the formation energies of charged states, and of those with a shallow or localised carrier."], "on_the_method": {"known_error": "Twenty donors' levels were 0.15 eV from measured ones on average, but the seven deeper than 0.1 eV were 0.4 off and the worst 1.4; formation energies were 0.5 eV off for Schottky and Frenkel pairs, nearly all in halides, and a like calculation of neutral oxygen vacancies was 0.8 eV off."}}, "run_times": {"this_property": ["Our DFT code, r²SCAN single point (14 atoms, 48 k-points): 7 s on 4 vCPUs (Intel Xeon).", "Our DFT code, HSE06 single point with band energies (14 atoms, 48 k-points, bands at 3 k-points): 52 s on 16 vCPUs (AMD EPYC).", "Our DFT code, r²SCAN single point with band energies (14 atoms, 90 k-points, bands at 4 k-points): 12 s on 4 vCPUs (Intel Xeon).", "Our DFT code, r²SCAN DFPT Γ-point phonons, permittivity and Born charges with their ground state (14 atoms, 72 k-points, further k-points of its own for the field's response): 6.0 min on 4 vCPUs (AMD EPYC 7R43).", "pydefect, finite-size charge corrections, 15 runs: 2 to 4 s each on 4 vCPUs, summing to 41 s.", "Its runs, timed or not, include those on the perfect crystal, and any on an element, but not those behind its hull of competing phases."]}}